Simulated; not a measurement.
{"formula": "GeS2", "space_group": "P2_1/c", "property": "the band gap in LAK, TASK, mTASK or HLE17, semilocal stand-ins for a hybrid", "method": {"name": "a meta-GGA made for gaps, starting from the crystal as relaxed in r²SCAN+rVV10", "program": "VASP 6.6.1", "settings": {"functional": "HLE17"}, "run_in": "HLE17", "in_general": "Each meta-GGA is self-consistent on the ground state's structure and magnetic order, without spin–orbit coupling. Against measured gaps, our mean signed errors for s–p semiconductors and for insulators over 4.5 eV were: TASK +0.1 and −0.5 eV, mTASK +0.4 and +0.5, LAK −0.2 and −2.4, HLE17 −0.3 and −1.7, and r²SCAN −0.6 and −2.5. All were low for oxides with empty d shells, and TASK averaged −0.7 in oxides and fluorides. VASP gives the levels, and our own scripts find the band edges. Any check in GPAW calls Libxc through a wrapper of our own for LAK and HLE17, and makes some of its PAW files afresh.", "caveats": ["HLE17's authors scaled its exchange and correlation empirically, partly to match semiconductors' measured band gaps, and this crystal may have been among those used."]}, "structure": {"cell": {"a": 6.719, "b": 16.122, "c": 11.445, "beta": 90.79}, "sites": [["Ge", "4e", 0.1576, 0.1527, 0.279], ["Ge", "4e", 0.1734, 0.6925, 0.7761], ["Ge", "4e", 0.329, 0.1516, 0.7208], ["Ge", "4e", 0.3399, 0.5026, 0.7045], ["S", "4e", 0.0731, 0.1691, 0.5998], ["S", "4e", 0.1686, 0.6772, 0.2133], ["S", "4e", 0.1763, 0.6091, 0.622], ["S", "4e", 0.2213, 0.0364, 0.3779], ["S", "4e", 0.2727, 0.1129, 0.1053], ["S", "4e", 0.3293, 0.2442, 0.8633], ["S", "4e", 0.3332, 0.0257, 0.8006], ["S", "4e", 0.4202, 0.6677, 0.9019]], "relaxed_in": "r²SCAN+rVV10", "starting_structure": "a measured one from the Crystallography Open Database"}, "values": {"band_gap_in_HLE17_in_eV": 2.78, "excess_of_the_least_direct_gap_over_the_band_gap_in_HLE17_in_eV": 0}, "notes_on_the_results": {"notes": ["Band gap in HLE17, by VASP, on the structure that r²SCAN+rVV10 gave: 2.78 eV, direct, at a point near k = (0, 0, 0.11). Here k is in the reciprocal axes of the conventional cell.", "Band gap in r²SCAN+rVV10 itself, by our DFT code in the ground state: 2.72 eV, direct, at a point near k = (0, 0, 0.11)."]}, "run_times": {"this_calculation": ["VASP, HLE17 ground state and band-edge search (48 atoms, 8 k-points): 92 min on 16 vCPUs (Intel Xeon)."]}}